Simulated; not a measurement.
{"formula": "Sb2S3", "space_group": "Pnma", "property": "point defect", "of": {"defect": "O on S's site", "site": ["S", "4c", 0.2048, 0.25, 0.3092]}, "method": {"name": "HSE06 supercell at one k-point, with the atoms relaxed from where r²SCAN+rVV10 left them after a search in PBEsol, and corrected for its size, with r²SCAN+rVV10's changes of energy in a larger supercell of 120 atoms", "program": "VASP 6.6.1, with our DFT code for the band gap and the permittivities, and pydefect 0.10.1 for the correction", "known_error": "This sort of defect wasn't checked systematically, but donors' levels deeper than 0.1 eV were 0.3 eV from measured ones on average, and anion vacancies' 0.5 eV; those tests had no larger supercell and no relaxation in the hybrid."}, "notes": ["VASP then relaxed the perfect cell and six of the defect's structures in HSE06, on the same lattice but without dispersion forces. The perfect cell's atoms moved by up to 0.04 Å, which gained 0.26 eV, and the defect's structures were given the same moves beforehand. The valence-band top is the perfect cell's highest level, moved by r²SCAN's step from its k-point to the true top. The gap of 1.83 eV is HSE06's by our DFT code on r²SCAN's structure, plus the 0.01 eV by which relaxing widened it at the cell's k-point. These values leave out spin–orbit coupling, which narrows the ground state's gap by 0.05 eV.", "An electron that might trap itself beside it wasn't sought. An element's sites are numbered in the order in which the structure lists them.", "The remaining notes are on the crystal's structure and ground state.", "The gap in r²SCAN+rVV10 is typically 20 to 30% too narrow, by our tests."], "caution": "Some of these results are doubtful; see the notes after them.", "values": {"stable_charges": null, "transition_levels": null}, "structure": {"cell": {"a": 11.472, "b": 3.841, "c": 11.215}, "sites": [["Sb", "4c", 0.029, 0.25, 0.1734], ["Sb", "4c", 0.3525, 0.25, 0.9652], ["S", "4c", 0.0496, 0.25, 0.6224], ["S", "4c", 0.2048, 0.25, 0.3092], ["S", "4c", 0.376, 0.25, 0.5607]], "relaxed_in": "r²SCAN+rVV10", "starting_structure": "a measured one from the Crystallography Open Database"}, "ground_state": {"method": "r²SCAN+rVV10", "program": "our DFT code", "energy_above_hull_meV_per_atom": 0, "magnetic_order": "none"}, "notes_on_the_results": {"notes": ["Charges from +4 to −2 were calculated, in a supercell of 60 atoms whose images lie 11.2 Å apart. There, at one mean-value k-point, away from Γ, VASP relaxed 91 defect structures with PBEsol, and then, with r²SCAN+rVV10, the best at each charge that the defect held. A relaxation stops, often at its first step in the second functional, once it is predicted to gain under 4 meV more in the first or 8 meV in the second, and that gain is counted. One that runs out of steps may have up to 50 meV left. The size correction (after Kumagai and Oba) uses a static permittivity of 11 to 124 by axis. Each of three sites of S had its own search through the charges. The numbers here are for the site S2, on which the defect costs least in r²SCAN+rVV10, to within 0.1 eV, in mid-gap.", "With r²SCAN+rVV10, VASP also relaxed the states that are stable or nearly so in a larger supercell, of 120 atoms whose images lie 16.0 Å apart, and corrected them likewise. That changed their energies by −0.17 eV at +4, +0.22 eV at +3, +0.16 eV at +2, +0.03 eV at 0, +0.03 eV at −1 and −0.11 eV at −2. HSE06 wasn't run in that cell, and its energies at those charges are given the same changes.", "Its levels in HSE06 aren't settled, since not every run finished soundly.", "Counting from the valence-band top, the study from r²SCAN+rVV10's energies, in HSE06's gap of 1.82 eV on r²SCAN's structure, has (+4/0) at 0.23 eV; (0/−2) at 1.59 eV.", "These further numbers aren't settled. A state at a charge of −2 isn't counted, since in the hybrid even the atoms far from the defect moved a long way. If it is counted, then by HSE06's own states, at +4, +3, +2, 0, −1 and −2, (+4/0) lies 0.33 eV above the valence-band top, and (0/−2) lies 0.30 eV below the conduction-band bottom.", "The remaining notes are on the crystal's structure and ground state.", "Only estimates put some other structures of this formula higher, so one may still be lower. They rest partly on a stored DFT result in ABINIT's r²SCAN, shifted by a fit to the scale of our DFT code's r²SCAN+rVV10, and partly on a structure that a learned potential relaxed, and DFT didn't."]}, "run_times": {"this_property": ["Our DFT code, r²SCAN single point, 2 runs (20 atoms): 10 s (20 k-points) and 14 s (90 k-points) on 4 vCPUs.", "Our DFT code, r²SCAN single point with band energies, 6 runs (20 atoms): from 13 s (48 k-points, bands at 4 k-points) to 35 s (20 k-points, bands at 16 k-points) on 4 vCPUs, summing to 2.1 min.", "Our DFT code, HSE06 single point with band energies (20 atoms, 32 k-points, bands at 2 k-points): 1.9 min on 32 vCPUs (AMD EPYC).", "Our DFT code, r²SCAN DFPT Γ-point phonons, permittivity and Born charges with their ground state (20 atoms, 32 k-points, further k-points of its own for the field's response): 2.3 min on 16 vCPUs (AMD EPYC).", "Our DFT code, r²SCAN DFPT Γ-point phonons with their ground state (20 atoms, 126 k-points): 2.0 min on 16 vCPUs (AMD EPYC).", "pydefect, finite-size charge corrections, 104 runs: 2 to 4 s each on 4 vCPUs, summing to 5.0 min.", "Its runs, timed or not, include those on the perfect crystal, and the semilocal search for the defect's structures."]}}